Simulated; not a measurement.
{"series": "Permittivity and gap: rutile TiO₂ with n times 1 Bi for Ti and 1 Ta for Ti, in the lowest arrangement found, stress-free", "what_changes": "the share", "about": "These values are gathered from the members' own records, and the series may have further members that aren't given here. A pair of members is compared in the methods that have both. The methods disagree on it if two put it in opposite orders, each by more than any stated margin, and it's otherwise too close to tell if one is within that margin. Signs are counted likewise. A percentage is null where the mean size is within the margin. Agreement between methods doesn't show that they're right.", "quantities": [{"quantity": "1000 over the mean static permittivity", "methods_and_checks": [{"for": ["n = 0"], "about": "DFT in VASP at 0 K, in small ordered cells, from structures that the learned potential PET-MAD proposed. Each functional has its own relaxations. A ferroelectric cell's permittivity is that of one frozen domain. So a dopant or strain that makes it more polar can lower it here, and yet raise it at room temperature, by bringing the Curie point nearer. No such permittivity has a check against measurements. Of the checks against measurements that bear on such cells, r²SCAN+rVV10 passed 1 and missed 2, as the members' records say. Undoped rutile TiO₂ is much too soft here. Its permittivity in r²SCAN+rVV10 is about 270 along a and 440 along c, against a measured 90 and 167 at room temperature, and 115 and 251 at 4 K (Samara and Peercy). So it probably turns polar too readily with strain or dopants. In PBEsol even the stress-free crystal distorts, by its vibration at (½, ½, ¼), which the real one doesn't."}, {"for": ["n = 1 in 16 formula units, Ti₁₄BiTaO₃₂", "n = 1 in 8 formula units, Ti₆BiTaO₁₆"], "about": "DFT in VASP at 0 K, in small ordered cells, from structures that the learned potential PET-MAD proposed. Each functional has its own relaxations. A ferroelectric cell's permittivity is that of one frozen domain. So a dopant or strain that makes it more polar can lower it here, and yet raise it at room temperature, by bringing the Curie point nearer. No such permittivity has a check against measurements. Of the checks against measurements that bear on such cells, r²SCAN+rVV10 passed 1 and missed 3, as the members' records say. It missed the check of changes with doping and alloying. A doped cell is one arrangement in one shape of cell, either of which can decide the sign of a change. Undoped rutile TiO₂ is much too soft here. Its permittivity in r²SCAN+rVV10 is about 270 along a and 440 along c, against a measured 90 and 167 at room temperature, and 115 and 251 at 4 K (Samara and Peercy). So it probably turns polar too readily with strain or dopants. In PBEsol even the stress-free crystal distorts, by its vibration at (½, ½, ¼), which the real one doesn't."}], "members": [{"member": "n = 0", "note": "Its own record lists a doubt.", "r²SCAN+rVV10": 3.1, "PBEsol": 2.1, "LDA": 4.1}, {"member": "n = 1 in 16 formula units, Ti₁₄BiTaO₃₂", "note": "By formal charges, its ions' shifts give a polarisation in µC/cm² of 6.4 in r²SCAN+rVV10, 7.8 in PBEsol and 3.7 in the LDA. Its own record lists a doubt.", "r²SCAN+rVV10": 3.3, "PBEsol": 3.1, "LDA": 2.8}, {"member": "n = 1 in 8 formula units, Ti₆BiTaO₁₆", "note": "As the cell repeats, its added Bi and Ta atoms form endless rows of sites under 4.7 Å apart. By formal charges, its ions' shifts give a polarisation in µC/cm² of 18 in r²SCAN+rVV10, 15.4 in PBEsol and 17.3 in the LDA. Its own record lists a doubt.", "r²SCAN+rVV10": 14.9, "PBEsol": 17.5, "LDA": 14.9}], "agreement": {"margin": 0.4, "all methods": {"on_each_member's_sign": {"agree": 3, "disagree": 0}, "on_each_pair's_order": {"agree": 2, "disagree": 1}}, "PBEsol against r²SCAN+rVV10": {"on_each_member's_sign": {"agree": 3, "disagree": 0}, "on_each_pair's_order": {"agree": 2, "disagree": 0, "too_close_to_tell": 1}, "mean_difference": 0.467, "mean_absolute_difference_as_percent_of_the_mean_size": 17.8, "mean_absolute_difference_in_changes_between_members_as_percent_of_their_mean_size": 30.5}, "LDA against r²SCAN+rVV10": {"on_each_member's_sign": {"agree": 3, "disagree": 0}, "on_each_pair's_order": {"agree": 2, "disagree": 0, "too_close_to_tell": 1}, "mean_difference": 0.167, "mean_absolute_difference_as_percent_of_the_mean_size": 7.0, "mean_absolute_difference_in_changes_between_members_as_percent_of_their_mean_size": 12.7}}}, {"quantity": "the permittivity between fields of ±1 MV/cm along the most polarisable axis", "methods_and_checks": [{"for": ["n = 0"], "about": "DFT in VASP at 0 K, in small ordered cells, from structures that the learned potential PET-MAD proposed. Each functional has its own relaxations. Of the checks against measurements that bear on such cells, r²SCAN+rVV10 passed none and missed 1, as the members' records say."}, {"for": ["n = 1 in 16 formula units, Ti₁₄BiTaO₃₂", "n = 1 in 8 formula units, Ti₆BiTaO₁₆"], "about": "DFT in VASP at 0 K, in small ordered cells, from structures that the learned potential PET-MAD proposed. Each functional has its own relaxations. Of the checks against measurements that bear on such cells, r²SCAN+rVV10 passed none and missed 1, as the members' records say. A doped cell is one arrangement in one shape of cell, either of which can decide the sign of a change."}], "members": [{"member": "n = 0", "note": "Its own record lists a doubt.", "r²SCAN+rVV10": 304.0, "PBEsol": 415.0, "LDA": 272.0}, {"member": "n = 1 in 16 formula units, Ti₁₄BiTaO₃₂", "note": "The field switches it in r²SCAN+rVV10 and PBEsol. Its own record lists a doubt.", "r²SCAN+rVV10": 333.0, "PBEsol": 405.0, "LDA": 291.0}, {"member": "n = 1 in 8 formula units, Ti₆BiTaO₁₆", "note": "As the cell repeats, its added Bi and Ta atoms form endless rows of sites under 4.7 Å apart. Its own record lists a doubt.", "r²SCAN+rVV10": 70.9, "PBEsol": 76.8, "LDA": 70.5}], "agreement": {"margin": 8.7, "all methods": {"on_each_member's_sign": {"agree": 3, "disagree": 0}, "on_each_pair's_order": {"agree": 2, "disagree": 1}}, "PBEsol against r²SCAN+rVV10": {"on_each_member's_sign": {"agree": 3, "disagree": 0}, "on_each_pair's_order": {"agree": 2, "disagree": 1}, "mean_difference": 63.0, "mean_absolute_difference_as_percent_of_the_mean_size": 26.7, "mean_absolute_difference_in_changes_between_members_as_percent_of_their_mean_size": 40.1}, "LDA against r²SCAN+rVV10": {"on_each_member's_sign": {"agree": 3, "disagree": 0}, "on_each_pair's_order": {"agree": 3, "disagree": 0}, "mean_difference": -24.8, "mean_absolute_difference_as_percent_of_the_mean_size": 10.5, "mean_absolute_difference_in_changes_between_members_as_percent_of_their_mean_size": 15.9}}}, {"quantity": "the gap, in eV", "methods_and_checks": [{"for": ["n = 0"], "about": "DFT in VASP at 0 K, in small ordered cells, from structures that the learned potential PET-MAD proposed. Each functional has its own relaxations, but for the hybrids and any G₀W₀, which are on the r²SCAN+rVV10 structures. Of the checks against measurements that bear on such cells, HSE06 passed 1 and missed none, as the members' records say."}, {"for": ["n = 1 in 16 formula units, Ti₁₄BiTaO₃₂", "n = 1 in 8 formula units, Ti₆BiTaO₁₆"], "about": "DFT in VASP at 0 K, in small ordered cells, from structures that the learned potential PET-MAD proposed. Each functional has its own relaxations, but for the hybrids and any G₀W₀, which are on the r²SCAN+rVV10 structures. Of the checks against measurements that bear on such cells, HSE06 passed 1 and missed none, as the members' records say. A doped cell is one arrangement in one shape of cell, either of which can decide the sign of a change."}], "members": [{"member": "n = 0", "note": "Its own record lists a doubt.", "r²SCAN+rVV10": 2.21, "PBEsol": 1.87, "LDA": 1.84, "HSE06": 3.4, "dielectric-dependent hybrid": 3.0, "G₀W₀": 3.56}, {"member": "n = 1 in 16 formula units, Ti₁₄BiTaO₃₂", "note": "Its own record lists a doubt.", "r²SCAN+rVV10": 1.5, "PBEsol": 1.38, "LDA": 1.17, "HSE06": 2.35, "dielectric-dependent hybrid": 2.22}, {"member": "n = 1 in 8 formula units, Ti₆BiTaO₁₆", "note": "As the cell repeats, its added Bi and Ta atoms form endless rows of sites under 4.7 Å apart. Its own record lists a doubt.", "r²SCAN+rVV10": 1.73, "PBEsol": 1.77, "LDA": 1.36, "HSE06": 2.6, "dielectric-dependent hybrid": 2.55}], "agreement": {"margin": 0.02, "all methods": {"on_each_member's_sign": {"agree": 3, "disagree": 0}, "on_each_pair's_order": {"agree": 3, "disagree": 0}}, "PBEsol against r²SCAN+rVV10": {"on_each_member's_sign": {"agree": 3, "disagree": 0}, "on_each_pair's_order": {"agree": 3, "disagree": 0}, "mean_difference": -0.14, "mean_absolute_difference_as_percent_of_the_mean_size": 9.2, "mean_absolute_difference_in_changes_between_members_as_percent_of_their_mean_size": 53.5}, "LDA against r²SCAN+rVV10": {"on_each_member's_sign": {"agree": 3, "disagree": 0}, "on_each_pair's_order": {"agree": 3, "disagree": 0}, "mean_difference": -0.357, "mean_absolute_difference_as_percent_of_the_mean_size": 19.7, "mean_absolute_difference_in_changes_between_members_as_percent_of_their_mean_size": 5.6}, "HSE06 against r²SCAN+rVV10": {"on_each_member's_sign": {"agree": 3, "disagree": 0}, "on_each_pair's_order": {"agree": 3, "disagree": 0}, "mean_difference": 0.97, "mean_absolute_difference_as_percent_of_the_mean_size": 53.5, "mean_absolute_difference_in_changes_between_members_as_percent_of_their_mean_size": 47.9}, "dielectric-dependent hybrid against r²SCAN+rVV10": {"on_each_member's_sign": {"agree": 3, "disagree": 0}, "on_each_pair's_order": {"agree": 3, "disagree": 0}, "mean_difference": 0.777, "mean_absolute_difference_as_percent_of_the_mean_size": 42.8, "mean_absolute_difference_in_changes_between_members_as_percent_of_their_mean_size": 14.1}}}]}